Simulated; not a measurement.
{"formula": "EuSb2F12", "space_group": "C2", "property": "electric field gradients and quadrupole couplings", "method": {"name": "r²SCAN+rVV10", "program": "dft", "known_error": "In our tests on 74 crystals, none a known magnet or with a U, 83 quadrupole couplings lay typically 10% from the measured ones, but small ones can be far off, and in four salts with nearly degenerate d orbitals Fe's Mössbauer splittings were mostly 1.6 to 3 times too large."}, "notes": ["The gradients are for atoms at rest. Vzz is the tensor's principal value of largest size. A coupling is the size of eQVzz/h, for the isotope's tabulated quadrupole moment Q (Stone, IAEA, INDC(NDS)-0833, 2021). A site's number counts its element's sites in the structure's order.", "Spin–orbit coupling is left out, which can move the gradients at and beside Eu and Sb. In our tests it moved some heavy elements' by next to nothing, and Bi's in Bi₂Se₃ by over half.", "We haven't compared a gradient at Eu with measurement, so the known error doesn't cover it.", "The gradients are those of the magnetic state, whose order, uneven filling of the orbitals or slight distortion can give a site a gradient or an asymmetry that the structure's symmetry forbids. Where it makes a site's atoms differ, the largest is given. An NQR line leaves out the hyperfine field of that order, which would split it.", "The remaining notes are on the crystal's structure and ground state.", "r²SCAN can make the volume of a compound of divalent Eu 5% too small.", "Going by its formulas, the lowest mixture of competing phases holds more trivalent Eu than the crystal does. r²SCAN binds that ion too weakly, and so puts the crystal too low against that mixture, by up to about 40 meV per atom."], "caution": "The crystal's structure or ground state is in some doubt; see the notes after the results.", "values": {"sites": {"Eu": {"Vzz_1e21_V_per_m2": -3.2, "asymmetry": 0.36, "isotope": "151Eu", "quadrupole_coupling_size_MHz": 69.8, "highest_NQR_line_MHz": 20.4}, "Sb": {"Vzz_1e21_V_per_m2": 5.69, "asymmetry": 0.24, "Vzz_axis": "at 63° to its shortest bond (to F)", "isotope": "121Sb", "quadrupole_coupling_size_MHz": 74.7, "highest_NQR_line_MHz": 22.2}, "F1": {"Vzz_1e21_V_per_m2": 13.3, "asymmetry": 0.15}, "F2": {"Vzz_1e21_V_per_m2": 13.3, "asymmetry": 0.16}, "F3": {"Vzz_1e21_V_per_m2": 13.2, "asymmetry": 0.15}, "F4": {"Vzz_1e21_V_per_m2": 17.3, "asymmetry": 0.07}, "F5": {"Vzz_1e21_V_per_m2": 17.7, "asymmetry": 0.03}, "F6": {"Vzz_1e21_V_per_m2": 17.7, "asymmetry": 0.04}}}, "structure": {"cell": {"a": 5.224, "b": 8.94, "c": 9.694, "beta": 100.84}, "sites": [["Eu", "2a", 0, 0, 0], ["Sb", "4c", 0.0976, 0.6649, 0.2823], ["F", "4c", 0.0753, 0.5161, 0.8525], ["F", "4c", 0.1094, 0.8031, 0.8515], ["F", "4c", 0.1657, 0.1781, 0.8524], ["F", "4c", 0.183, 0.6545, 0.6241], ["F", "4c", 0.2, 0.0117, 0.6247], ["F", "4c", 0.2295, 0.3262, 0.6215]], "relaxed_in": "r²SCAN+rVV10", "starting_structure": "a guess, made by putting other elements into another crystal's structure, and relaxing or resizing it with learned potentials"}, "ground_state": {"method": "r²SCAN+rVV10", "program": "dft", "energy_above_hull_meV_per_atom": 51, "magnetic_order": "ferromagnetic", "kind_of_order_is_decided_in_this_method": false}, "notes_on_the_results": {"notes": ["By Löwdin's projections, Sb's p orbital along the axis of Vzz holds 0.48 electrons, and the two across it 0.48 each on average. These counts move charge from anions to cations, so they compare only between sites with like neighbours, and to about 0.03 electron. In our tests an imbalance of under 0.2 electron followed the gradient poorly.", "At Eu, F1, F2, F3, F4, F5 and F6, a coarser mesh of k-points may change the gradient by up to a quarter, or by 0.04 × 10²¹ V/m² where it is small.", "The remaining notes are on the crystal's structure and ground state.", "The crystal's relaxation moved far from the starting structure.", "The crystal's relaxation began in space group P1 with 15 atoms in the primitive cell, and ended within 0.03 Å of the higher symmetry of space group C2.", "The magnetic order is undecided, since the lowest states are too close to rank with confidence.", "r²SCAN puts europium's filled 4f states too high, which often closes a gap, and then makes its magnetic order unreliable. In that functional the crystal's electrons nearly fill whole bands, so the real one may well be a semiconductor.", "Spin–orbit coupling takes the ground state's density of states at the Fermi level from 0.18 to 0.00 per eV per atom.", "r²SCAN+rVV10 can choose the wrong magnetic order in a metal."]}, "run_times": {"this_property": ["r²SCAN+rVV10 single point with electric field gradients, 2 runs (15 atoms, spin-polarised): 3.4 min (480 k-points) and 6.4 min (864 k-points) on 16 vCPUs (Intel Xeon).", "r²SCAN+rVV10 single point (15 atoms, 480 k-points, spin-polarised): 5.8 min on 16 vCPUs (Intel Xeon).", "Together these used 4.1 vCPU-hours."]}}